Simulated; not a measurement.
{"material": "amorphous Si₅₈H₃₇O₅ at 1.886 g/cm³", "family": "covalent amorphous films", "design": {"base": "Si", "second": "O", "second_percent": 5, "third": "H", "third_percent": 37, "fourth": null, "fourth_percent": 0, "packing": 88}, "nominal_atomic_percent": {"H": 37.0, "O": 5.0, "Si": 58.0}, "method": "One cell of this glass, which learned potentials quenched from the melt and DFT then relaxed. One cell's values scatter about the glass's. Springs hindered gas molecules from forming while it was hot, and O from bonding to C or H. The density is an input. So fast a quench leaves far more dangling bonds than a real film has, and the composition may really crystallise or unmix. VASP then calculated the cells in r²SCAN+rVV10 at one k-point, without spin. A cell counts as relaxed if no force is over 0.15 eV/Å. A learned potential proposes how the ions follow a strain or a field, and directions in which it slides are pinned. That can leave one cell's modulus a fifth too high. The moduli are Voigt's averages, an upper bound. Neighbours are counted within 0.4 Å of the sum of their covalent radii but not across four-membered rings, and their means are over the atoms other than hydrogen. The mean bond length averages each kind of bond's median, and leaves out bonds to hydrogen. The formation energy is from the elements' crystals and molecules, whose runs had their own cutoff and k-meshes, with no correction. The electrons' responses are plain r²SCAN's. The spectrum is of independent electrons on a finer mesh, with the empty bands raised by HSE06's shift. The index is at 633 nm, from ε∞ in a finite field, with that spectrum's dispersion. A defect's absorption can pull a cell's index below √ε∞.", "check_against_measurements": {"summary": "Against measurements on deposited films, at their measured densities, this method's mean error, and its root-mean-square error in a change, were: Young's modulus 15% high and 31% (9 cases, and 4 with no value); index 31% high and 76% (10 cases, and 7 with no value); dielectric constant κ 4% low and 23% (13 cases, and 1 with no value). Over amorphous materials of all sorts, they were 1% high and 2% for 50 bond lengths, and 1% high and 13% for 53 coordination numbers. The index did no better than predicting no change. No formation energy or thermal conductivity was compared.", "properties": {"Young's modulus": {"bar": "missed, with an error in a change of 31%, against a bar of 22% and 143% for predicting no change", "least_change_taken_as_resolved": "37%"}, "dielectric constant κ": {"bar": "missed, with an error in a change of 23%, against a bar of 15% and 40% for predicting no change", "least_change_taken_as_resolved": "27%"}, "mean bond length": {"bar": "missed, with an error in a change of 2.7% among films, against a bar of 2% and 22% for predicting no change", "least_change_taken_as_resolved": "4%"}, "mean coordination number": {"bar": "missed, with an error in a change of 13% (15% among films), against a bar of 10% and 69% for predicting no change", "least_change_taken_as_resolved": "17%"}}, "failed": {"refractive index": "an error in a change of 76%, against a bar of 3.5% and 18% for predicting no change"}}, "atoms_in_the_cell": {"H": 50, "O": 7, "Si": 78}, "density_g_per_cm3": 1.886, "youngs_modulus_gpa": 52.595, "mean_coordination": 3.812, "mean_bond_length_angstrom": 2.27, "formation_energy_ev_per_atom": -0.06, "pressure_gpa": 1.479, "bulk_modulus_gpa": 39.99, "shear_modulus_gpa": 20.532, "hse06_gap_between_levels_at_gamma_ev": 0.953, "failures": ["It gave no response to a field. Its ε∞ was very uneven or far too large, as a level in the gap can make it, and is left out."], "structure_from_the_learned_potential": {"cubic_cell_side_angstrom": 12.748, "positions_angstrom": {"H": [[12.298, 3.36, 9.621], [3.177, 3.297, 0.091], [0.006, 8.552, 4.821], [3.197, 3.929, 10.227], [7.726, 5.051, 1.862], [8.019, 6.037, 3.977], [9.873, 3.815, 6.295], [0.254, 0.746, 10.512], [9.377, 3.984, 2.473], [2.282, 0.447, 2.532], [0.531, 11.344, 3.436], [1.05, 3.501, 1.159], [11.361, 3.969, 4.306], [1.815, 5.57, 9.346], [10.496, 0.126, 9.694], [0.542, 12.707, 1.628], [0.686, 8.96, 6.676], [2.234, 8.616, 5.005], [2.758, 2.192, 8.698], [8.193, 11.966, 6.467], [7.926, 2.369, 3.451], [5.429, 1.347, 5.633], [0.711, 9.049, 2.339], [7.636, 0.983, 7.472], [9.405, 11.477, 7.975], [11.795, 6.952, 12.354], [9.699, 0.666, 0.148], [0.913, 2.153, 3.135], [6.503, 3.484, 5.065], [10.187, 1.831, 3.04], [11.848, 1.807, 1.696], [11.243, 12.622, 0.439], [4.895, 9.447, 4.675], [6.461, 10.637, 7.348], [3.1, 0.626, 6.893], [12.19, 10.679, 1.354], [8.033, 12.152, 9.341], [10.864, 11.47, 5.502], [10.442, 9.336, 1.441], [2.077, 11.326, 6.133], [0.323, 11.869, 12.169], [6.268, 3.721, 2.835], [5.122, 11.748, 5.389], [3.523, 10.338, 3.509], [3.909, 9.701, 8.102], [11.03, 3.252, 0.803], [1.978, 2.547, 6.006], [2.751, 5.433, 11.498], [2.718, 11.884, 11.383], [1.23, 5.959, 1.128]], "O": [[11.313, 1.092, 4.853], [0.593, 0.58, 6.438], [11.876, 11.357, 8.155], [10.794, 11.905, 3.067], [12.09, 2.833, 6.849], [10.719, 0.753, 7.297], [1.662, 12.096, 8.537]], "Si": [[3.649, 6.32, 3.245], [7.572, 5.823, 6.991], [9.329, 6.717, 4.191], [5.058, 2.926, 2.519], [1.189, 3.526, 2.641], [12.122, 7.511, 9.066], [3.358, 8.629, 10.91], [4.209, 4.536, 7.145], [5.326, 0.646, 2.582], [2.498, 3.903, 5.73], [12.42, 4.889, 3.8], [8.06, 11.31, 10.563], [0.176, 7.244, 11.213], [6.809, 4.31, 10.721], [2.908, 0.472, 12.035], [4.657, 3.153, 0.261], [12.36, 0.752, 0.814], [9.215, 3.364, 9.087], [1.904, 12.529, 6.973], [6.163, 8.675, 4.518], [10.565, 12.282, 8.344], [11.661, 8.758, 3.84], [1.838, 8.998, 1.358], [8.534, 1.532, 0.426], [8.071, 5.478, 9.214], [10.21, 8.748, 9.439], [2.576, 7.181, 5.177], [7.017, 9.204, 10.148], [6.15, 7.589, 6.565], [10.78, 4.097, 12.363], [10.382, 12.508, 4.536], [8.058, 12.26, 5.019], [7.039, 6.183, 1.201], [8.778, 3.188, 11.439], [10.865, 3.806, 7.422], [0.844, 5.632, 5.688], [7.606, 10.466, 1.725], [5.024, 1.281, 11.514], [8.734, 7.29, 12.716], [3.736, 3.267, 9.014], [9.331, 9.48, 0.463], [12.035, 10.819, 2.807], [7.89, 10.168, 4.022], [0.501, 11.006, 8.981], [10.208, 10.402, 11.191], [10.669, 6.22, 0.575], [0.98, 8.908, 8.135], [6.423, 3.876, 6.496], [5.526, 9.374, 1.23], [12.583, 10.863, 11.207], [3.277, 4.028, 3.524], [7.361, 2.335, 8.018], [11.916, 1.311, 6.346], [5.281, 9.768, 11.651], [9.606, 8.945, 4.938], [3.558, 10.408, 2.021], [5.656, 7.439, 2.601], [12.699, 3.573, 11.044], [3.323, 12.678, 1.608], [9.702, 6.665, 6.488], [3.21, 8.462, 8.566], [11.21, 6.626, 2.825], [6.959, 9.317, 7.825], [8.546, 7.422, 10.401], [5.568, 5.232, 12.409], [0.785, 1.494, 11.687], [5.818, 0.178, 4.804], [1.247, 9.143, 11.887], [2.463, 6.792, 1.34], [6.997, 12.633, 1.137], [6.179, 12.012, 11.829], [5.765, 2.484, 9.701], [9.035, 2.546, 2.485], [4.002, 6.873, 7.027], [1.354, 5.379, 10.744], [9.228, 8.889, 7.294], [3.732, 6.635, 12.125], [11.808, 5.933, 7.339]]}}, "structure_relaxed_by_dft": {"cubic_cell_side_angstrom": 12.748, "positions_angstrom": {"H": [[11.981, 3.029, 9.874], [3.198, 3.349, 0.075], [12.648, 8.433, 4.944], [3.026, 4.155, 10.056], [7.812, 5.086, 1.882], [8.028, 5.886, 4.053], [9.884, 3.852, 6.297], [0.231, 0.634, 10.611], [9.219, 3.984, 2.617], [2.29, 0.463, 2.545], [0.583, 11.247, 3.538], [1.01, 3.471, 1.104], [11.388, 3.899, 4.28], [1.007, 4.966, 8.796], [10.44, 0.255, 9.741], [0.527, 12.66, 1.748], [0.808, 9.31, 6.572], [2.219, 8.624, 4.931], [2.737, 2.268, 8.693], [8.214, 11.93, 6.475], [7.898, 2.173, 3.477], [5.393, 1.395, 5.612], [0.739, 8.954, 2.331], [7.608, 1.016, 7.504], [9.413, 11.559, 8.004], [11.827, 6.945, 12.381], [9.786, 0.758, 0.153], [0.934, 2.158, 3.127], [6.581, 3.485, 5.06], [10.21, 1.856, 3.042], [11.758, 1.724, 1.73], [11.257, 12.453, 0.5], [4.848, 9.458, 4.692], [6.484, 10.671, 7.383], [3.103, 0.76, 6.992], [12.247, 10.597, 1.442], [8.025, 12.127, 9.326], [10.809, 11.469, 5.603], [10.45, 9.351, 1.457], [2.178, 11.398, 6.221], [0.442, 11.698, 12.282], [6.296, 3.735, 2.866], [5.147, 11.777, 5.384], [3.472, 10.281, 3.465], [4.004, 9.691, 8.049], [10.932, 3.296, 0.984], [1.998, 2.543, 5.958], [2.913, 5.585, 11.276], [2.748, 11.875, 11.426], [1.246, 5.948, 1.112]], "O": [[11.322, 1.072, 4.868], [0.606, 0.591, 6.456], [11.871, 11.439, 8.277], [10.855, 11.841, 3.142], [12.11, 2.871, 6.821], [10.748, 0.822, 7.334], [1.658, 12.196, 8.606]], "Si": [[3.671, 6.335, 3.201], [7.613, 5.856, 6.989], [9.261, 6.709, 4.21], [5.088, 2.941, 2.521], [1.192, 3.522, 2.584], [12.216, 7.628, 8.928], [3.37, 8.619, 10.875], [4.236, 4.55, 7.067], [5.349, 0.654, 2.571], [2.494, 3.908, 5.685], [12.405, 4.853, 3.753], [8.073, 11.309, 10.566], [0.267, 7.003, 10.978], [6.816, 4.371, 10.76], [2.901, 0.476, 12.063], [4.68, 3.21, 0.266], [12.318, 0.647, 0.901], [9.253, 3.398, 9.097], [1.94, 12.609, 7.038], [6.147, 8.738, 4.521], [10.556, 12.374, 8.405], [11.624, 8.68, 3.894], [1.824, 8.943, 1.297], [8.578, 1.573, 0.423], [8.081, 5.488, 9.213], [10.255, 8.77, 9.407], [2.567, 7.19, 5.116], [7.046, 9.176, 10.163], [6.157, 7.612, 6.551], [10.797, 4.12, 12.5], [10.393, 12.482, 4.581], [8.073, 12.309, 5.045], [7.103, 6.212, 1.233], [8.803, 3.267, 11.472], [10.894, 3.84, 7.415], [0.839, 5.627, 5.626], [7.607, 10.516, 1.706], [5.013, 1.325, 11.514], [8.757, 7.31, 12.717], [3.721, 3.353, 8.965], [9.343, 9.496, 0.47], [12.085, 10.742, 2.894], [7.863, 10.246, 4.003], [0.527, 11.072, 9.041], [10.231, 10.413, 11.19], [10.728, 6.301, 0.579], [1.037, 9.058, 8.023], [6.465, 3.905, 6.482], [5.535, 9.402, 1.216], [12.623, 10.787, 11.263], [3.28, 4.035, 3.479], [7.366, 2.379, 8.048], [11.937, 1.336, 6.354], [5.285, 9.757, 11.638], [9.522, 8.941, 4.895], [3.529, 10.393, 1.979], [5.691, 7.469, 2.604], [12.645, 3.49, 11.14], [3.329, 12.683, 1.623], [9.74, 6.693, 6.494], [3.232, 8.489, 8.517], [11.146, 6.596, 2.86], [6.96, 9.332, 7.835], [8.613, 7.417, 10.392], [5.612, 5.297, 12.454], [0.735, 1.414, 11.782], [5.84, 0.219, 4.811], [1.206, 8.948, 11.808], [2.504, 6.756, 1.267], [7.003, 12.672, 1.082], [6.154, 12.028, 11.785], [5.742, 2.57, 9.725], [8.996, 2.523, 2.539], [3.998, 6.885, 6.976], [1.284, 5.121, 10.284], [9.224, 8.915, 7.275], [3.761, 6.595, 12.048], [11.847, 5.967, 7.313]]}}, "run_times": ["melt and quenches on learned NEPs in LAMMPS, and an anneal on PET-MAD-S 1.6, 6 runs (134 to 136 atoms): 5,579 to 7,730 s each on 4 vCPUs (AMD EPYC).", "r²SCAN+rVV10 relaxation in VASP, 6 runs (134 to 136 atoms): 1,006 to 2,780 s each on 16 vCPUs (AMD EPYC, Intel Xeon).", "r²SCAN response to a field in VASP, 3 runs (135 to 136 atoms): 1,773 to 4,320 s each on 16 vCPUs (AMD EPYC).", "r²SCAN+rVV10 force constants in VASP, 3 runs (135 to 136 atoms): 1,512 to 2,163 s each on 16 vCPUs (AMD EPYC).", "r²SCAN+rVV10 elastic constants in VASP, 6 runs (134 to 136 atoms): 1,696 to 3,259 s each on 16 vCPUs (AMD EPYC, Intel Xeon).", "HSE06 levels in VASP, 4 runs (134 to 136 atoms): 265 to 358 s each on 16 vCPUs (AMD EPYC).", "r²SCAN optical spectrum in VASP, 4 runs (134 to 136 atoms): 1,056 to 2,098 s each on 16 vCPUs (AMD EPYC, Intel Xeon).", "r²SCAN response to a field in VASP (again, by damped steps, as the Born charges had missed their sum rule) (136 atoms): 13,735 s on 16 vCPUs (AMD EPYC).", "r²SCAN response to a field in VASP, with no result: 312 s on 16 vCPUs (AMD EPYC)."]}